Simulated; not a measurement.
{"film": "amorphous In–Ga–Zn oxide (In:Ga:Zn = 2:3:1)", "defect": "two H in an oxygen vacancy", "method": "Plane-wave PAW DFT in VASP 6.6.1, with the potentials In_d, Ga_d_GW, Zn, O and H, at 450 eV, in a periodic amorphous cell of about 72 metal atoms, made self-consistent at the one k-point (¼, ¼, ¼). Each run begins with a rough one in PBEsol, which in a charged cell gives a BRMIX warning, as it starts from neutral atoms. Every run is a single point at a structure that r²SCAN relaxed in our DFT code, in a cell that a learned potential had quenched. A defect's structure is a minimum from a search about one site. It needn't be the lowest there, nor its charge the stable one. The cell has one defect for about 100 O, and a uniform background cancels any charge. Its O are matched to the perfect film's by the least movement, which also names any vacant site, and a distance from the defect is from the nearest of that site and its H. r²SCAN and LAK are meta-GGAs, and HSE06 is a screened hybrid. A quadrupole coupling, as NMR sees it, is C_Q = eQV_zz/h, where V_zz is the largest principal value in size of the electric field gradient at the nucleus, with the atoms at rest and no spin. η is that tensor's asymmetry, from 0 to 1, and near 1 the sign of C_Q means little. Q is 2.85783 for ²H, −25.58 for ¹⁷O, 772 for ¹¹⁵In, 107 for ⁷¹Ga and 122 for ⁶⁷Zn, in mb (Pyykkö, Mol. Phys. 116, 1328, 2018), the last good to 8%. The cores are frozen, so their polarisation is left out. The atoms described are any H, any hydroxyl's O, the nearest metal to any H on metal and, where electrons are trapped, the nearby metal or pair of metals whose spheres gain most s electrons in r²SCAN. Beside an H, those must also match the metals that hold the electrons in our DFT code. If that leaves no O or no metal, the most changed one is added, which is that within 4 Å whose 1s level the defect moves most, up or down. In, Ga and Zn count as bonded to O within 2.65, 2.35 and 2.5 Å, and to H within 2.45, 2.2 and 2.25, and H to O within 1.3. Sites with no such form, which can be most of them, give no value. Two sites that lead to one form count once, and a quantity is over those that have it in all its methods.", "film's_making": "The film is modelled by 8 cubic, periodic and stoichiometric cells of 174 atoms, with no surface and no hydrogen of their own. A learned potential cooled each from a melt, at 10 K/ps from 1,900 to 700 K, at no pressure. r²SCAN relaxed the cells to zero pressure, though a cube keeps a shear stress of about 1 GPa, and aged them: it put a vacancy (neutral, and +2) or a proton at each O, or a hydride beside each metal atom, relaxed, undid that and relaxed again, and kept any form that was over 0.04 eV lower with no O–O or metal–metal bond. A wider search can still find lower ones. A sputtered or ALD film isn't made so, and its structure may differ.", "known_errors": "Against PySCF's r²SCAN with all electrons in 11 small molecules, the gradients at In, Ga and Zn were on average 10 to 12% too small with the usual potentials, and 2 to 4% with semicore ones, which free the next s and p shells. With either they were about 4% too small at O, and 3% too large at H. In four cells of amorphous InGaZnO₄, semicore potentials raised In's by 10%, Ga's by 9% and Zn's by 4%. No value here is corrected for that. In five defects' cells with the usual potentials, a cutoff of 600 eV or four k-points moved an element's in r²SCAN by under 1% on average. No larger cell was tried, and no second code has repeated a film.", "lab_check": "Against seven measured couplings of Zn, Ga and O in crystalline oxides and hydroxides, r²SCAN's median miss was 20%, which misses our bar of 15%, LAK's 20% and HSE06's 18%. r²SCAN's were 20 to 26% too small at three Ga, 43% at the one Zn, and up to 17% too large at three O. With semicore potentials, which we tried afterwards, its median miss was 18%. We found none at In or H, or in a film.", "summary_of": "Quadrupole couplings", "density_g/cm³": 5.81, "cells": 8, "the size of ²H's C_Q at a hydroxyl's H at charge +2, in MHz": {"values": 8, "how_many_of_those_are_of_a_form_that": {"leaves a lasting rearrangement of the film": 1}, "mean": {"r²SCAN": 0.263, "LAK": 0.263, "HSE06": 0.265}, "standard_deviation": {"r²SCAN": 0.026, "LAK": 0.027, "HSE06": 0.026}, "least": {"r²SCAN": 0.216, "LAK": 0.214, "HSE06": 0.217}, "most": {"r²SCAN": 0.289, "LAK": 0.29, "HSE06": 0.29}}, "the size of ²H's C_Q at an H on metal at charge +2, in MHz": {"values": 8, "how_many_of_those_are_of_a_form_that": {"leaves a lasting rearrangement of the film": 1}, "mean": {"r²SCAN": 0.074, "LAK": 0.077, "HSE06": 0.076}, "standard_deviation": {"r²SCAN": 0.013, "LAK": 0.014, "HSE06": 0.014}, "least": {"r²SCAN": 0.062, "LAK": 0.064, "HSE06": 0.063}, "most": {"r²SCAN": 0.102, "LAK": 0.106, "HSE06": 0.104}}, "the size of ²H's C_Q at an H on metal at charge 0, in MHz": {"values": 16, "how_many_of_those_are_of_a_form_that": {"leaves a lasting rearrangement of the film": 2}, "mean": {"r²SCAN": 0.073, "LAK": 0.077, "HSE06": 0.075}, "standard_deviation": {"r²SCAN": 0.018, "LAK": 0.019, "HSE06": 0.018}, "least": {"r²SCAN": 0.037, "LAK": 0.039, "HSE06": 0.038}, "most": {"r²SCAN": 0.108, "LAK": 0.112, "HSE06": 0.109}}, "the size of ¹¹⁵In's C_Q at the nearest metal to an H on metal at charge 0, in MHz": {"values": 5, "how_many_of_those_are_of_a_form_that": {"leaves a lasting rearrangement of the film": 1}, "mean": {"r²SCAN": 236, "LAK": 233, "HSE06": 247}, "standard_deviation": {"r²SCAN": 66, "LAK": 64, "HSE06": 69}, "least": {"r²SCAN": 136, "LAK": 134, "HSE06": 143}, "most": {"r²SCAN": 309, "LAK": 300, "HSE06": 323}}, "the size of ¹⁷O's C_Q at a hydroxyl's O at charge +2, in MHz": {"values": 8, "how_many_of_those_are_of_a_form_that": {"leaves a lasting rearrangement of the film": 1}, "mean": {"r²SCAN": 5.97, "LAK": 6.16, "HSE06": 6.0}, "standard_deviation": {"r²SCAN": 0.77, "LAK": 0.66, "HSE06": 0.82}, "least": {"r²SCAN": 4.87, "LAK": 5.19, "HSE06": 4.84}, "most": {"r²SCAN": 7.32, "LAK": 7.08, "HSE06": 7.5}}, "the size of ¹⁷O's C_Q at the most changed O within 4 Å at charge 0, in MHz": {"values": 8, "how_many_of_those_are_of_a_form_that": {"leaves a lasting rearrangement of the film": 1}, "mean": {"r²SCAN": 4.01, "LAK": 3.72, "HSE06": 4.19}, "standard_deviation": {"r²SCAN": 1.37, "LAK": 1.21, "HSE06": 1.46}, "least": {"r²SCAN": 1.88, "LAK": 1.82, "HSE06": 1.94}, "most": {"r²SCAN": 5.72, "LAK": 5.32, "HSE06": 5.93}}, "the size of ⁷¹Ga's C_Q at the nearest metal to an H on metal at charge +2, in MHz": {"values": 8, "how_many_of_those_are_of_a_form_that": {"leaves a lasting rearrangement of the film": 1}, "mean": {"r²SCAN": 17.2, "LAK": 17.2, "HSE06": 17.9}, "standard_deviation": {"r²SCAN": 7.3, "LAK": 7.3, "HSE06": 7.5}, "least": {"r²SCAN": 6.9, "LAK": 7.0, "HSE06": 7.3}, "most": {"r²SCAN": 27.6, "LAK": 28.0, "HSE06": 28.6}}, "the size of ⁷¹Ga's C_Q at the nearest metal to an H on metal at charge 0, in MHz": {"values": 9, "how_many_of_those_are_of_a_form_that": {"leaves a lasting rearrangement of the film": 1}, "mean": {"r²SCAN": 18.7, "LAK": 18.7, "HSE06": 19.2}, "standard_deviation": {"r²SCAN": 6.8, "LAK": 6.8, "HSE06": 7.0}, "least": {"r²SCAN": 7.1, "LAK": 7.0, "HSE06": 7.1}, "most": {"r²SCAN": 29.3, "LAK": 29.2, "HSE06": 30.1}}}